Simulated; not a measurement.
{"formula": "Rb2Sc2As2O", "space_group": "I4/mmm", "property": "spin–orbit splittings at the band edges", "method": {"name": "r²SCAN with spin–orbit coupling", "program": "dft", "known_error": "In our tests on 11 semiconductors with no atom heavier than tellurium, r²SCAN's split-off energies were typically 5% under the measured ones (in Carrier and Wei, arXiv:cond-mat/0403409), while its gaps are usually too narrow, and its spin splittings have had only one test against measurement (Sakano et al., arXiv:1205.3005)."}, "notes": ["The bands, and so the gap, were made self-consistent with spin–orbit coupling, with no atom moved.", "The crystal has an inversion, which with time reversal keeps every level twofold, so no band's spins are split.", "Coordinates of k are in the reciprocal axes of the conventional cell."], "caution": "The crystal's structure or ground state is in some doubt; see the notes after the results.", "values": {"r²SCAN_gap_without_the_coupling_eV": 0.23, "r²SCAN_gap_with_the_coupling_eV": 0.22, "valence_top_at": "near k = (0.15, 0.15, 0.03)", "conduction_bottom_at": "Γ", "valence_spin_splitting_meV": 0, "valence_spin_splitting_coefficient_α_eV_Å": 0, "conduction_spin_splitting_meV": 0, "conduction_spin_splitting_coefficient_α_eV_Å": 0}, "structure": {"cell": {"a": 4.37, "c": 17.619}, "sites": [["Rb", "4e", 0, 0, 0.1818], ["Sc", "4c", 0, 0.5, 0], ["As", "4e", 0, 0, 0.3984], ["O", "2a", 0, 0, 0]], "relaxed_in": "r²SCAN+rVV10", "starting_structure": "a calculated one from the Alexandria database"}, "ground_state": {"method": "r²SCAN+rVV10", "program": "dft", "energy_above_hull_meV_per_atom": 8, "magnetic_order": "none"}, "notes_on_the_results": {"notes": ["Without the coupling, neither edge is a threefold level that lies clear of the other bands, so no split-off energy is given.", "The remaining notes are on the crystal's structure and ground state.", "The crystal's strongest bonds, judged by their lengths, formed layers before its relaxation, and now form a three-dimensional network.", "In r²SCAN+rVV10, a gap as narrow as this crystal's is often half the real one, or less."]}, "run_times": {"this_property": ["r²SCAN single point, 2 runs (7 atoms): 6 s (64 k-points) and 7 s (243 k-points) on 4 vCPUs (AMD EPYC).", "r²SCAN single point with band energies, 3 runs (7 atoms, 147 k-points): from 9 s (bands at 26 k-points) to 14 s (bands at 93 k-points) on 4 vCPUs (AMD EPYC), summing to 32 s.", "r²SCAN+SOC single point with band energies (7 atoms, 100 k-points, with a search for the band edges over many further k-points): 8 s on 16 vCPUs (AMD EPYC).", "Together these used 5.1 vCPU-minutes."]}}